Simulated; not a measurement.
{"formula": "CaYZnAl", "space_group": "P4mm", "property": "plasma frequency and Fermi velocity", "method": {"name": "r²SCAN", "program": "The DFT code and BoltzTraP2 26.3.1", "known_error": "In our tests on 28 metals, its plasma frequencies missed the measured ones by 13% in the median and were mostly too high, most of all in the magnets Fe and FeSn, at 1.7 and 2.6 times the measured."}, "notes": ["BoltzTraP2 interpolated the bands from 495 irreducible k-points. The sums over the Fermi surface are at 300 K, without spin–orbit coupling. The plasma frequency is Drude's, unscreened. All electrons are taken to have one mean free path λ, which isn't calculated. Correlations that make electrons heavier are left out.", "These are the figures of the magnetic order that is given, and can change much with that order."], "caution": "The crystal's structure or ground state is in some doubt; see the notes after the results.", "values": {"plasma_frequency_eV": 3.95, "rms_fermi_velocity_1e5_m_per_s": 5.72, "resistivity_times_mean_free_path_1e-16_ohm_m2": 18.9, "lowest_plasma_frequency_eV": 3.6, "highest_plasma_frequency_eV": 4.11, "resistivity_times_mean_free_path_along_best_axis_1e-16_ohm_m2": 17.3, "resistivity_times_mean_free_path_along_worst_axis_1e-16_ohm_m2": 22.9, "spin_polarisation_of_current_percent": -7}, "structure": {"cell": {"a": 3.602, "c": 7.41}, "sites": [["Ca", "1a", 0, 0, 0], ["Y", "1a", 0, 0, 0.4838], ["Zn", "1b", 0.5, 0.5, 0.2555], ["Al", "1b", 0.5, 0.5, 0.7302]], "relaxed_in": "r²SCAN", "starting_structure": "a calculated one from the Alexandria database"}, "ground_state": {"method": "r²SCAN", "program": "dft", "energy_above_hull_meV_per_atom": 64, "magnetic_order": "ferromagnetic", "kind_of_order_is_decided_in_this_method": false}, "notes_on_the_results": {"notes": ["The plasma frequency is 4.11 eV in the ab plane and 3.60 along c, with a root mean square of 3.95.", "The resistivity times λ is 17.3 × 10⁻¹⁶ Ω m² in the ab plane and 22.9 along c, with a harmonic mean of 18.9.", "The mean plasma frequency is 2.70 eV for the majority spin and 2.88 eV for the minority spin, which add in squares. In these sums the two spins have 0.20 and 0.23 states per eV and atom, with root-mean-square velocities of 5.72 and 5.72 × 10⁵ m/s. With one relaxation time, the current's spin polarisation is 7%, in favour of the minority spin.", "The remaining notes are on the crystal's structure and ground state.", "The magnetic order is undecided, since the lowest states are too close to rank with confidence. DFT often gives a metal weak moments that the real one lacks, so this one's may not be real."]}, "run_times": {"this_property": ["r²SCAN single point with band energies, 5 runs (4 atoms, 2,250 k-points, spin-polarised): from 17 s to 55 s (both of those: bands at 320 k-points) on 16 vCPUs, summing to 2.5 min.", "BoltzTraP2, band interpolation and Boltzmann transport, 3 runs (4 atoms, 8 bands): from 9 s (196 irreducible k-points) to 11 s (495 irreducible k-points) on 4 vCPUs (AMD EPYC), summing to 31 s.", "Together these used 42 vCPU-minutes."]}}